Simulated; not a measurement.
{"stack_from_the_bottom_up": "NiAl(110) | about 3 N atoms per nm² | NiAl(110)", "subject": "The electrical resistance and the adhesion of a join that holds foreign atoms, such as an etch, a precursor or the air leaves, as at the floor of a via in a chip's wiring.", "series": ["Conductors on both sides of about 3 N atoms per nm² (what changes is the conductor)", "N between two crystals of NiAl(110) (what changes is its amount)", "About 3 foreign atoms per nm² between two crystals of NiAl(110) (what changes is their element)"], "method": {"structure": "Plane-wave PAW r²SCAN in our DFT code, at 0 K, with a smooth cutoff centred on 510 eV and no spin–orbit coupling. The slab has 102 atoms and 58 Å², with vacuum beyond it and a dipole correction. Its crystals share one plane lattice, at which each bulk was relaxed along the normal. Each lead's outer planes keep that bulk's spacing, and the upper ones move as one block. The rest was relaxed with 12 k-points in the plane and 0.2 eV of Gaussian smearing, without spin.", "search": "The learned potentials PET-MAD-XS and PET-MAD proposed forms, in 855 relaxations and short anneals. Those varied each crystal's translation and twin, the foreign atoms' places, those of a compound's unlike atoms, and the number of each lead's atoms at its face (by whole formula units), which come from or go to its bulk. 4 of 4 independent searches ended within 0.01 J/m² of PET-MAD's lowest. r²SCAN relaxed 13 forms, and the lowest that kept both leads' crystals whole is given. The faces, their orientation and the repeat were chosen, and the foreign atoms were kept at the join and from forming a gas's molecules, so their loss wasn't tried.", "resistance": "Landauer transmission at zero bias between two semi-infinite perfect crystals, from plane-wave PAW DFT in our DFT code, in r²SCAN, PBEsol and LAK (the meta-GGA of Lebeda, Aschebrock and Kümmel), all on one structure. The junction's potential comes from a slab of 202 atoms, with about 15 Å or more of each crystal, k-points that span 38 Å or more, a Gaussian smearing of 0.1 eV and no search for lower electronic states. Each crystal's potential comes from a bulk run of its own. The plane waves fade out smoothly around 510 eV in r²SCAN, 480 eV in PBEsol and 570 eV in LAK. The conductance per area, G, is averaged over the electrons' energies at 300 K, with the atoms at rest, and is summed over 86 inequivalent k-points in r²SCAN, on a fixed mesh of 14×12. With G₁ and G₂ the perfect crystals' ballistic conductances, the specific resistance is 1/G − (1/G₁ + 1/G₂)/2, a formula that takes the arriving electrons' directions to be randomised. 1 fΩ m² is 10⁻¹⁵ Ω m².", "adhesion": "The work of separation is the least that was found for a cut at the join, with the foreign atoms free to take any place on either face, so a fast crack may need more. The leads' atoms only relax after each such move, though that can rebuild a face. None comes from or goes to the bulk on parting, so the faces keep any vacancies of the join. The potentials relaxed 690 partings, and r²SCAN their best 6. Those came from two independent searches, whose works agreed within 0.01 J/m². They tried other places for the foreign atoms only in cuts that ran among them or within about a plane of the nearest, though then from any depth, and only relaxed the other cuts. Each half keeps the stack's plane lattice, and was shaken and relaxed by r²SCAN, with no other search for reconstructions. The energies are single points with 30 k-points and 0.15 eV of smearing, extrapolated to none, each with a search for lower electronic states, which tries other magnetic orders in r²SCAN only. PBEsol and RPBE use r²SCAN's structures, scaled evenly to their own mean volume of the two leads."}, "checks_and_errors": {"resistance": "This method missed its lab check. On sharp joins of 27 pairs of elemental metals, the main method differed from the resistances measured in cold, mostly sputtered multilayers by a factor of 1.8 on average, with 16 too high, and several off by over threefold. A magnet counted by a quarter of the sum of its two spins' resistances. Without the 4 pairs that mix most in those samples the mean factor was 1.6. Where two pairs' measurements differ by over 75%, it ordered them rightly 83% of the time. Through a layer of h-BN it was many orders of magnitude under the one measurement, whose transferred sheet may not have been in clean contact. We found no usable measurement for a conducting liner, a residue or a compound's join. As a second code, SIESTA with TBtrans repeated 88 of our smaller junctions in PBEsol, on the same structures and by the same formula. Of those, 53 had a liner or residue, and 81 were drawn at random. It gave no result on 2 more. It hadn't finished 2 more. Our DFT code's whole resistance differed from SIESTA's by a median 1.9%, and by at most 17%.", "adhesion": "Works of adhesion missed our lab check, on 12 similar pairs, nearly all with Cu. Clean cells at 0 K differed from the measurements, most of which were made hot, by 99% of their size on average (10 too high).", "our_tests_of_these_stacks": "In 12 stacks, longer leads with refined k-points moved the resistance by under 4%, but by 9% through graphene. In eight, denser k-points moved the work by under 1%. The structure is far less sure. Nearly tied forms have differed twofold in resistance. In ten such joins a repeat of 1.6 to 2 times the area, with nearly the same amount, changed the resistance by a median 11% and by up to 33%. It changed the work by a median 11% and by up to 43%, except that the weakest join's doubled. Those changes include any misses of the searches. In 12 drawn at random, a search of twice the effort from another seed ended over 0.01 J/m² lower twice and higher twice, by up to 0.09 J/m² (about 4% of a typical work). ", "limits": "A join with foreign atoms is in the lowest form that was found with the conductors' faces free to rearrange, and not as a process would leave it. Leads of one conductor are aligned or twinned, so their clean join has no ordinary grain boundary and little or no resistance, whereas two conductors' has its own. The repeat is too small for wide islands. Semilocal functionals can make an oxide or a halide conduct too well."}, "layers_in_r²SCAN": {"lower NiAl": {"crystal": "CsCl type", "surface_cells": 5, "principal_strains_in_the_plane_percent": [0.0, 0.0], "strain_along_the_normal_percent": 0.0}, "N": {"atoms": {"N": 2}, "atoms_per_nm2": 3.4, "range_of_their_heights_A": 0.03}, "upper NiAl": {"crystal": "CsCl type", "surface_cells": 5, "principal_strains_in_the_plane_percent": [0.0, 0.0], "strain_along_the_normal_percent": 0.0, "least_angle_between_its_closest_rows_and_those_of_the_crystal_below_deg": 0}, "the_conductor's_atoms_at_the_join_beyond_two_perfect_faces": 0}, "resistance": {"by_method": {"r²SCAN": {"specific_resistance_fOhm_m2": 0.687, "conductance_per_fOhm_m2": 0.6021, "perfect_crystal's_ballistic_conductance_per_fOhm_m2": 1.03, "percent_of_channels_reflected": 41.3, "change_in_the_resistance_on_every_other_k_point_percent": 0.1}, "PBEsol": {"specific_resistance_fOhm_m2": 0.667, "conductance_per_fOhm_m2": 0.6109, "perfect_crystal's_ballistic_conductance_per_fOhm_m2": 1.03, "percent_of_channels_reflected": 40.8, "change_in_the_resistance_on_every_other_k_point_percent": 0.5}, "LAK": {"specific_resistance_fOhm_m2": 0.713, "conductance_per_fOhm_m2": 0.592, "perfect_crystal's_ballistic_conductance_per_fOhm_m2": 1.02, "percent_of_channels_reflected": 42.2, "change_in_the_resistance_on_every_other_k_point_percent": -0.2}}, "range_across_methods_as_percent_of_their_mean": 6.7, "what_it_adds_to_a_via_of_10_by_10_nm_in_r²SCAN_ohm": 6.87}, "adhesion": {"the weakest cut": {"work_of_separation_J_m2": {"r²SCAN": 2.91, "PBEsol": 3.0, "RPBE": 2.3}, "N_atoms_on_each_half": {"lower": 1, "upper": 1}, "outer_layers_of_each_relaxed_half_ending_at_its_face": {"lower": "5 Al + 5 Ni / 5 Al + 5 Ni + 1 N", "upper": "5 Al + 5 Ni / 5 Al + 5 Ni + 1 N"}, "work_functions_of_the_parted_faces_in_r²SCAN_eV": {"lower half": 4.7, "upper half": 4.71}}}, "other_low_forms": [{"r²SCAN_energy_over_the_given_form_J_m2": 0.055, "the_conductor's_atoms_at_the_join_beyond_two_perfect_faces": -2, "r²SCAN_specific_resistance_fOhm_m2": 0.795}, {"r²SCAN_energy_over_the_given_form_J_m2": 0.072, "the_conductor's_atoms_at_the_join_beyond_two_perfect_faces": -2, "r²SCAN_specific_resistance_fOhm_m2": 0.738}], "with_copper_for_comparison": {"Cu(111) | about 3 N atoms per nm² | Cu(111)": {"specific_resistance_fOhm_m2": {"r²SCAN": 0.542, "PBEsol": 0.532, "LAK": 0.56}, "work_of_separation_J_m2": {"r²SCAN": 2.88, "PBEsol": 3.02, "RPBE": 1.98}}}, "bonds_and_charges_in_r²SCAN": {"N": {"its_atoms": {"N": {"atoms": 2, "mean_bader_charge_e": -2.31}}, "their_neighbours": {"N-N": {"shortest_A": 2.7}, "N-Al": {"shortest_A": 1.93, "within_2.3_A": {"for_each_atom": 4.0, "mean_A": 1.97}}, "N-Ni": {"shortest_A": 1.89, "within_2.41_A": {"for_each_atom": 2.0, "mean_A": 1.89}}}, "the_leads'_atoms_that_it_touches_beyond_that_range": {"Al": {"atoms": 6, "mean_bader_charge_e": 2.08}, "Ni": {"atoms": 4, "mean_bader_charge_e": -1.34}}}, "the leads' deeper relaxed planes": {"lower NiAl": {"Al": {"atoms": 10, "mean_bader_charge_e": 1.94}, "Ni": {"atoms": 10, "mean_bader_charge_e": -1.89}}, "upper NiAl": {"Ni": {"atoms": 10, "mean_bader_charge_e": -1.89}, "Al": {"atoms": 10, "mean_bader_charge_e": 1.94}}}, "net_bader_charge_e_per_nm2": {"N": -8.0}}, "notes": ["From the bottom up, the repeat's layers of atoms around the N are 5 Al + 5 Ni / 5 Al + 5 Ni / 2 N / 5 Al + 5 Ni / 5 Al + 5 Ni, with 2.0, 1.1, 1.1 and 2.0 Å between their mean heights. The plane there that the fewest bonds between the leads' atoms cross has 81% as many as in the lower crystal, counting a bond as fading from 2.55 to 2.85 Å."], "structure": {"about": "The relaxed slab. Its first 20 atoms and its next 20 are perfect crystal, which the lower and the upper lead continue.", "cell_A": [[7.0148, 0.0, 0.0], [2.3382, 8.267, 0.0], [0.0, 0.0, 32.0]], "atoms_A": [["Al", 7.015, 2.48, 8.525], ["Al", 2.338, 5.787, 8.525], ["Al", 2.338, 0.827, 8.525], ["Al", 4.676, 4.133, 8.525], ["Al", 7.015, 7.44, 8.525], ["Ni", 4.676, 1.653, 8.525], ["Ni", 7.015, 4.96, 8.525], ["Ni", 0.0, 0.0, 8.525], ["Ni", 2.338, 3.307, 8.525], ["Ni", 4.676, 6.614, 8.525], ["Al", 5.846, 0.827, 6.5], ["Al", 1.169, 4.133, 6.5], ["Al", 3.507, 7.44, 6.5], ["Al", 3.507, 2.48, 6.5], ["Al", 5.846, 5.787, 6.5], ["Ni", 3.507, 0.0, 6.5], ["Ni", 5.846, 3.307, 6.5], ["Ni", 8.184, 6.614, 6.5], ["Ni", 1.169, 1.653, 6.5], ["Ni", 3.507, 4.96, 6.5], ["Ni", 8.375, 6.868, 22.861], ["Ni", 1.36, 1.907, 22.861], ["Ni", 3.698, 5.214, 22.861], ["Ni", 3.698, 0.254, 22.861], ["Ni", 6.037, 3.561, 22.861], ["Al", 3.698, 7.694, 22.861], ["Al", 3.698, 2.734, 22.861], ["Al", 6.037, 6.041, 22.861], ["Al", 6.037, 1.081, 22.861], ["Al", 1.36, 4.388, 22.861], ["Ni", 0.191, 0.254, 24.886], ["Ni", 2.529, 3.561, 24.886], ["Ni", 4.867, 6.868, 24.886], ["Ni", 4.867, 1.907, 24.886], ["Ni", 7.206, 5.214, 24.886], ["Al", 2.529, 1.081, 24.886], ["Al", 4.867, 4.388, 24.886], ["Al", 7.206, 7.694, 24.886], ["Al", 7.206, 2.734, 24.886], ["Al", 2.529, 6.041, 24.886], ["Al", 3.552, 7.494, 14.64], ["Al", 3.579, 2.489, 14.645], ["Al", 5.766, 5.816, 14.646], ["Al", 5.931, 0.851, 14.664], ["Al", 8.174, 4.131, 14.628], ["Ni", 7.983, 6.492, 14.423], ["Ni", 1.254, 1.706, 14.672], ["Ni", 3.417, 4.803, 14.371], ["Ni", 3.546, 0.09, 14.666], ["Ni", 5.911, 3.303, 14.675], ["Al", 2.298, 5.79, 12.505], ["Al", 2.356, 0.837, 12.604], ["Al", 4.71, 4.101, 12.538], ["Al", 6.97, 7.466, 12.537], ["Al", 7.05, 2.481, 12.611], ["Ni", 6.962, 4.983, 12.618], ["Ni", 0.018, 0.005, 12.56], ["Ni", 2.376, 3.299, 12.592], ["Ni", 4.631, 6.632, 12.555], ["Ni", 4.728, 1.622, 12.61], ["Al", 1.165, 4.138, 10.56], ["Al", 3.502, 7.451, 10.533], ["Al", 3.528, 2.477, 10.553], ["Al", 5.839, 5.785, 10.545], ["Al", 5.858, 0.839, 10.548], ["Ni", 5.87, 3.308, 10.562], ["Ni", 8.175, 6.628, 10.509], ["Ni", 1.195, 1.677, 10.575], ["Ni", 3.501, 4.955, 10.528], ["Ni", 3.497, 0.0, 10.533], ["Ni", 4.801, 1.909, 16.71], ["Ni", 7.165, 5.122, 16.72], ["Ni", 0.279, 0.409, 17.015], ["Ni", 2.443, 3.506, 16.713], ["Ni", 5.066, 6.987, 16.962], ["Al", 7.132, 2.723, 16.741], ["Al", 2.482, 5.985, 16.746], ["Al", 2.537, 1.081, 16.758], ["Al", 4.78, 4.361, 16.721], ["Al", 7.284, 7.663, 16.74], ["Ni", 5.984, 3.59, 18.775], ["Ni", 8.419, 6.847, 18.831], ["Ni", 1.321, 1.913, 18.794], ["Ni", 3.678, 5.208, 18.825], ["Ni", 3.75, 0.229, 18.767], ["Al", 1.34, 4.375, 18.782], ["Al", 3.737, 7.689, 18.881], ["Al", 3.662, 2.731, 18.775], ["Al", 6.08, 6.013, 18.848], ["Al", 6.001, 1.112, 18.847], ["Ni", 7.215, 5.213, 20.852], ["Ni", 0.196, 0.258, 20.858], ["Ni", 2.503, 3.536, 20.81], ["Ni", 4.875, 6.852, 20.877], ["Ni", 4.842, 1.905, 20.824], ["Al", 2.533, 6.029, 20.852], ["Al", 2.532, 1.075, 20.825], ["Al", 4.854, 4.375, 20.837], ["Al", 7.212, 7.695, 20.841], ["Al", 7.184, 2.736, 20.833], ["N", 4.107, 5.945, 15.705], ["N", 8.943, 7.534, 15.68]]}, "run_times": ["r²SCAN relaxation of a bulk crystal, in our DFT code (2 atoms): 10 s on 8 vCPUs (AMD EPYC).", "r²SCAN relaxation of the bulk crystals on their common plane lattice, in our DFT code (2 atoms): 10 s on 16 vCPUs (AMD EPYC).", "search for the stack's forms with the learned potentials PET-MAD-XS and PET-MAD, 4 runs (100 to 102 atoms): 775 to 1,908 s each on 16 vCPUs (AMD EPYC, Intel Xeon).", "r²SCAN relaxation of the stack, in our DFT code, 13 runs (98 to 102 atoms): 97 to 335 s each on 16 vCPUs (AMD EPYC, Intel Xeon, Intel Xeon Platinum 8259CL).", "r²SCAN single point of a strained bulk crystal, in our DFT code (2 atoms): 13 s on 16 vCPUs (AMD EPYC).", "r²SCAN single point, in our DFT code, 5 runs (51 to 102 atoms): 553 to 2,352 s each on 16 vCPUs (AMD EPYC, Intel Xeon).", "search for the weakest cut with the learned potentials PET-MAD-XS and PET-MAD, 2 runs (102 atoms): 110 to 227 s each on 16 vCPUs (AMD EPYC, Intel Xeon).", "r²SCAN relaxation of one of the parted halves, in our DFT code, 12 runs (50 to 52 atoms): 57 to 188 s each on 16 vCPUs (AMD EPYC, Intel Xeon).", "PBEsol relaxation of a bulk crystal, in our DFT code (2 atoms): 7 s on 16 vCPUs (AMD EPYC).", "PBEsol single point, in our DFT code, 3 runs (51 to 102 atoms): 331 to 416 s each on 16 vCPUs (AMD EPYC, Intel Xeon).", "RPBE relaxation of a bulk crystal, in our DFT code (2 atoms): 10 s on 16 vCPUs (AMD EPYC).", "RPBE single point, in our DFT code, 3 runs (51 to 102 atoms): 177 to 952 s each on 16 vCPUs (AMD EPYC, Intel Xeon).", "r²SCAN transmission in our DFT code, 3 runs (200 to 202 atoms): 76 to 91 s each on one H100.", "PBEsol transmission in our DFT code (202 atoms): 69 s on one H100.", "LAK transmission in our DFT code (202 atoms): 125 s on one H100."]}